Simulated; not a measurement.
{"formula": "SrMgF4", "space_group": "Cmc2_1", "property": "relaxed structure and formation energy", "method": {"name": "r²SCAN", "program": "dft", "known_error": "On oxides and halides in our tests, it missed measured formation enthalpies by 0.07 eV per atom and volumes by 1% on average. Its competing phases and elements may have used any of our builds. Put on one zero, their energies agreed within 0.13 meV per atom in nine of ten, but about one magnetic run in fifty ended in another state."}, "notes": ["A learned potential took the relaxation's first steps, and DFT finished it. No distortion of lower symmetry was looked for, except any that an order of spins or orbitals brings, so the crystal may be unstable against one.", "The hull is built from a list of measured and predicted phases of these elements, in the same method. Most of those were relaxed by a learned potential and then loosely by DFT, which in a few left the potential's cell as it was.", "A label such as F1 counts that element's sites, in the structure's order.", "The formation energy is relative to fcc Sr (ferromagnetic in r²SCAN, unlike the real metal; the moments lower that metal by about 8 meV per Sr atom), hcp Mg and F₂ molecules.", "The gap of a halide in r²SCAN is typically 25 to 35% too narrow, by our tests."], "values": {"formation_energy_eV_per_atom": -4.02, "energy_above_hull_meV_per_atom": 18, "cohesive_energy_eV_per_atom": 5.19, "band_gap_eV": 7.75, "gap_is_direct": false, "least_direct_gap_eV": 7.79, "density_g_per_cm3": 3.92, "volume_Å3_per_atom": 13.27, "magnetic_order": "none", "dimensions_of_bonding": 3, "is_polar": true, "nearest_neighbours_Å": {"Mg–F": 1.94, "Sr–F": 2.45}, "neighbours": {"Sr": "9 F at 2.45 to 2.91 Å [1 more F at 3.39 Å]", "Mg": "6 F at 1.94 to 2.02 Å [MgF₆ octahedron, angles 78 to 97°]", "F1": "2 Mg at 1.97 Å (173° apart) and 1 Sr at 2.61 Å", "F2": "1 Mg at 2.00 Å and 3 Sr (1 at 2.45 and 2 at 2.51 Å)", "F3": "1 Mg at 1.95 Å and 3 Sr (2 at 2.48 and 1 at 2.91 Å)", "F4": "2 Mg at 1.94 and 2.02 Å (139° apart) and 2 Sr at 2.73 Å"}, "shortest_distances_of_other_pairs_Å": {"Sr–Mg": 3.36, "Mg–Mg": 3.71, "Sr–Sr": 3.94}, "lowest_mixture_of_other_formulas": [{"formula": "MgF2", "space_group": "P4_2/mnm", "share_of_atoms": 0.5, "formation_energy_eV_per_atom": -3.835, "structure_is_from": "the Materials Project"}, {"formula": "SrF2", "space_group": "Fm-3m", "share_of_atoms": 0.5, "formation_energy_eV_per_atom": -4.24, "structure_is_from": "the Materials Project"}], "energy_above_that_mixture_meV_per_atom": 18}, "measured": ["Measured at 473 K: a = 3.937 Å, b = 14.488 Å and c = 5.638 Å (Yelisseyev et al., Physical chemistry chemical physics : PCCP, 2015; COD 7218677). That crystal was hot, and may have another form when cold. The relaxed one has no thermal expansion. The relaxed volume is 0.9% smaller. In the measured cell, the relaxed fractional coordinates put every atom within 0.03 Å of its measured place.", "Measured on SrMgF4 (Cmcm): density 3.9 g/cm³ (X-ray density, X-ray powder diffraction).", "Measured on SrMgF4 (P21): volume 13.31 Å³/atom (298 K, diffraction).", "Measured on SrMgF4 (P21): volume 13.20 Å³/atom (150 K, diffraction)."], "structure": {"cell": {"a": 3.942, "b": 14.403, "c": 5.61}, "sites": [["Sr", "4a", 0, 0.1578, 0], ["Mg", "4a", 0, 0.4156, 0.0532], ["F", "4a", 0, 0.0844, 0.5743], ["F", "4a", 0, 0.2984, 0.2457], ["F", "4a", 0, 0.3384, 0.7684], ["F", "4a", 0, 0.4659, 0.3888]], "relaxed_in": "r²SCAN", "before_relaxation": {"source": "a measured one from the Crystallography Open Database", "space_group": "Cmc2_1", "cell": {"a": 3.937, "b": 14.488, "c": 5.638}, "sites": [["Sr", "4a", 0, 0.1582, 0], ["Mg", "4a", 0, 0.4165, 0.0486], ["F", "4a", 0, 0.0843, 0.5668], ["F", "4a", 0, 0.2999, 0.2407], ["F", "4a", 0, 0.3398, 0.7668], ["F", "4a", 0, 0.4673, 0.3829]]}}, "notes_on_the_results": {"notes": ["Through its 9 F, Sr shares faces with 2 Sr and 2 Mg, edges with 4 Sr and 1 Mg, and corners with 4 Mg. Through its 6 F, Mg shares faces with 2 Sr, an edge with 1 Sr, and corners with 4 Sr and 4 Mg (Mg–F–Mg 139 to 173°).", "Another structure of this formula, a measured one (COD 2012071) in space group P2_1, lies 2 meV per atom below the crystal, which counts as a tie, and has nearly the same volume.", "The relaxed crystal is itself among the listed phases, one from the Materials Project, and the Materials Project or the COD lists a sample in its space group.", "No moments survive from a start with parallel spins.", "The band gap is indirect, from a point near k = (0.5, 0.46, 0.25) to Γ. The least direct gap lies at Γ. Here k is in the reciprocal axes of the conventional cell."]}, "run_times": {"relaxation_and_ground_state": ["The learned potential PET-MAD, first guess at the structure, which DFT may not use (12 atoms): 12 s on 4 vCPUs (AMD EPYC).", "r²SCAN single point, 2 runs (12 atoms): 14 s (60 k-points, spin-polarised) and 15 s (240 k-points) on 4 vCPUs (Intel Xeon).", "r²SCAN relaxation (12 atoms, 60 k-points, 4 steps): 34 s on 4 vCPUs (AMD EPYC 7R43).", "r²SCAN single point with band energies, 3 runs (12 atoms, 60 k-points): from 8 s (bands at 36 k-points) to 11 s (bands at 15 k-points) on 4 vCPUs, summing to 30 s.", "Together these used 7.0 vCPU-minutes."]}}